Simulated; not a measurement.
{"formula": "LaZnBiO", "space_group": "P4/nmm", "property": "band gap", "method": {"name": "HSE06, without phonons or spin–orbit coupling, but for the values that name the coupling", "program": "dft", "known_error": "In our tests on 56 compounds of Tl, Pb or Bi, HSE06 without spin–orbit coupling missed the measured gap by 0.5 eV on average, and was usually too wide."}, "notes": ["The change that spin–orbit coupling makes to the gap is from HSE06 made self-consistent with it.", "In our tests on 16 gaps under 4 eV, HSE06 with the coupling was 0.2 eV narrower than measured on average, and it can be 1 eV narrower in an ionic crystal."], "caution": "Some of these results are doubtful; see the notes after them.", "values": {"band_gap_eV": 0.56, "gap_type": "direct", "valence_top_at": "Γ", "conduction_bottom_at": "Γ", "least_direct_gap_eV": 0.56, "band_gap_with_spin_orbit_eV": 0.0}, "structure": {"origin_choice": 2, "cell": {"a": 4.274, "c": 9.781}, "sites": [["La", "2c", 0.25, 0.25, 0.3839], ["Zn", "2a", 0.75, 0.25, 0], ["Bi", "2c", 0.25, 0.25, 0.8168], ["O", "2b", 0.75, 0.25, 0.5]], "relaxed_in": "r²SCAN", "starting_structure": "a calculated one from the Alexandria database"}, "ground_state": {"method": "r²SCAN", "program": "dft", "energy_above_hull_meV_per_atom": 7, "band_gap_eV": 0.21, "band_gap_with_spin_orbit_eV": 0.0, "magnetic_order": "none"}, "notes_on_the_results": {"notes": ["With the coupling, any gap is under 0.05 eV."]}, "run_times": {"this_property": ["HSE06 single point with band energies, 7 runs (8 atoms, 147 k-points): from 33 s (bands at 1 k-point) to 44 s (bands at 5 k-points) on 16 vCPUs (AMD EPYC), summing to 4.5 min.", "HSE06+SOC single point with band energies, 2 runs (8 atoms, 147 k-points): 6.3 min (bands at 2 k-points) and 11 min (bands at 8 k-points) on 32 vCPUs (AMD EPYC).", "Together these used 11 vCPU-hours."]}}